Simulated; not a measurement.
{"formula": "HfZr2Au4Sn4", "space_group": "I-42m", "property": "effective masses", "method": {"name": "r²SCAN without spin–orbit coupling or phonons, as the bare bands' conductivity masses, averaged over each edge's carriers at 300 K", "program": "The DFT code and BoltzTraP2 26.3.1", "known_error": "In our tests against HSE06 with spin–orbit coupling, r²SCAN's mean masses were 8% off for the electrons of 12 semiconductors and 13% off for the holes of nine, which were mostly too light."}, "notes": ["A carrier's mass is the harmonic mean over directions.", "The distance to the next band is the least at one k-point, among the states within 0.1 eV of the edge.", "Values are capped at 50 mₑ. A heavier mass is only rough, and the interpolation's noise can make it far too light.", "Coordinates of k are in the reciprocal axes of the conventional cell.", "The remaining notes are on the crystal's structure and ground state.", "In an intermetallic compound, boride, carbide or silicide of a transition metal, the gap in r²SCAN can be too wide as well as too narrow."], "structure": {"cell": {"a": 6.431, "c": 12.877}, "sites": [["Hf", "2a", 0, 0, 0], ["Zr", "4d", 0, 0.5, 0.25], ["Au", "8i", 0.2375, 0.2375, 0.1267], ["Sn", "4c", 0, 0.5, 0], ["Sn", "4e", 0, 0, 0.2661]], "relaxed_in": "r²SCAN", "starting_structure": "a calculated one from the Open Quantum Materials Database"}, "values": {"electron_mass_mₑ": 0.62, "electron_masses_by_direction_mₑ": {"in the ab plane": 1.0, "along c": 0.35}, "electron_density_of_states_mass_mₑ": 1.3, "effective_density_of_conduction_states_at_300_K_per_cm3": 3.9e+19, "conduction_bottom_at": "zone-boundary point k = (0, 0, 1)", "distance_to_the_next_conduction_band_eV": 0.0, "hole_mass_mₑ": 0.53, "hole_masses_by_direction_mₑ": {"in the ab plane": 0.36, "along c": "over 50"}, "hole_density_of_states_mass_mₑ": 1.5, "effective_density_of_valence_states_at_300_K_per_cm3": 4.8e+19, "valence_top_at": "zone-boundary point k = (0.5, 0.5, 0)", "distance_to_the_next_valence_band_eV": 0.38}, "ground_state": {"method": "r²SCAN", "program": "dft", "energy_above_hull_meV_per_atom": 0, "magnetic_order": "none"}, "notes_on_the_results": {"notes": ["Two bands meet at the conduction bottom, to within 5 meV.", "Holes, whose edge lies at the zone-boundary point k = (0.5, 0.5, 0): 0.36 mₑ in the ab plane and 55 along c, with a harmonic mean of 0.53. Their density-of-states mass, with all bands and valleys, is 1.53 mₑ. At the edge's own wavevector, the next band lies 0.45 eV lower. Among the states within 0.1 eV of the edge, that vertical distance falls to about 0.38 eV."]}, "run_times": {"this_property": ["r²SCAN single point with band energies, 2 runs (11 atoms, 5×5×5 k-mesh): 13 s (bands at 1 k-point) and 22 s (bands at 27 k-points) on 4 vCPUs (AMD EPYC).", "r²SCAN single point with band energies, 5 runs (11 atoms, 5×5×5 k-mesh): from 24 s (bands at 250 k-points) to 41 s (bands at 166 k-points) on 16 vCPUs (AMD EPYC), summing to 2.6 min.", "BoltzTraP2, band interpolation and Boltzmann transport (11 atoms, 6 bands, 651 irreducible k-points): 13 s on 4 vCPUs (AMD EPYC).", "Together these used 45 vCPU-minutes."]}}